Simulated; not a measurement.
{"formula": "Hg2ZnO3", "space_group": "Cmc2_1", "property": "electric field gradients and quadrupole couplings", "method": {"name": "r²SCAN", "program": "dft", "known_error": "These runs use's own PAW data, which differ from the ground state's."}, "notes": ["The gradients are for atoms at rest. Vzz is the tensor's principal value of largest size. A coupling is the size of eQVzz/h, for the isotope's tabulated quadrupole moment Q (Stone, IAEA, INDC(NDS)-0833, 2021). A site's number counts its element's sites in the structure's order.", "Spin–orbit coupling is left out, which can move the gradients at and beside Hg. In our tests it moved some heavy elements' by next to nothing, and Bi's in Bi₂Se₃ by over half.", "We haven't compared a gradient at Hg with measurement, so the known error doesn't cover it."], "caution": "Some of these results are doubtful; see the notes after them.", "structure": {"cell": {"a": 10.633, "b": 6.261, "c": 5.542}, "sites": [["Hg", "8b", 0.161, 0.1674, 0], ["Zn", "4a", 0, 0.3431, 0.484], ["O", "4a", 0, 0.3736, 0.1298], ["O", "8b", 0.1503, 0.1827, 0.5757]], "relaxed_in": "r²SCAN", "starting_structure": "a calculated one from the Alexandria database"}, "values": {"sites": {"Hg": {"Vzz_1e21_V_per_m2": 13.2, "asymmetry": 0.41, "Vzz_axis": "towards a neighbouring O", "isotope": "201Hg", "quadrupole_coupling_size_MHz": 123, "highest_NQR_line_MHz": 63.3}, "Zn": {"Vzz_1e21_V_per_m2": -0.73, "asymmetry": 0.99, "isotope": "67Zn", "quadrupole_coupling_size_MHz": 2.14, "highest_NQR_line_MHz": 0.568}, "O1": {"Vzz_1e21_V_per_m2": -2.22, "asymmetry": 0.17, "isotope": "17O", "quadrupole_coupling_size_MHz": 1.38, "highest_NQR_line_MHz": 0.41}, "O2": {"Vzz_1e21_V_per_m2": -2.7, "asymmetry": 0.8, "isotope": "17O", "quadrupole_coupling_size_MHz": 1.67, "highest_NQR_line_MHz": 0.458}}}, "ground_state": {"method": "r²SCAN", "program": "dft", "energy_above_hull_meV_per_atom": 115, "magnetic_order": "none"}, "notes_on_the_results": {"notes": ["At Zn, O1 and O2, a coarser mesh of k-points may change the gradient by up to a quarter, or by 0.04 × 10²¹ V/m² where it is small.", "Where the asymmetry is near 1, Vzz's sign and axis say little.", "The remaining notes are on the crystal's structure and ground state.", "The ground state's bands, in r²SCAN, touch or overlap only slightly, and that functional can close a real gap."]}, "run_times": {"this_property": ["r²SCAN single point with electric field gradients (12 atoms, 960 k-points): 70 s on 4 vCPUs (Intel Xeon).", "r²SCAN single point with electric field gradients on a coarser k-mesh as a check (12 atoms, 504 k-points): 71 s on 4 vCPUs (Intel Xeon).", "Together these used 9.4 vCPU-minutes."]}}